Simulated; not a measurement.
{"material": "amorphous In₈₈Mg₁₂ oxide", "family": "amorphous oxide semiconductors", "design": {"base": "In", "second": "Mg", "second_percent": 12, "third": null, "third_percent": 0, "fourth": null, "fourth_percent": 0}, "nominal_atomic_percent": {"In": 36.07, "Mg": 4.92, "O": 59.02}, "method": "One cell of this glass, which learned potentials quenched from the melt and DFT then relaxed. One cell's values scatter about the glass's. Springs kept the hot anions from pairing. So fast a quench leaves more disorder than a real glass has, and the composition may really crystallise or unmix. VASP then calculated the cells in r²SCAN+rVV10 at one k-point, without spin. A cell counts as relaxed if no force is over 0.15 eV/Å. A learned potential proposes how the ions follow a strain or a field, and directions in which it slides are pinned. That can leave one cell's modulus a fifth too high. The moduli are Voigt's averages, an upper bound. Neighbours are counted within 1.32 times the cation's usual distance to its three nearest anions, and their means are over the cations. The mean bond length averages each kind of bond's median. The formation energy is from the elements' crystals and molecules, whose runs had their own cutoff and k-meshes, with no correction. The electrons' responses are plain r²SCAN's. ε∞ is from our DFT code, by perturbation theory on a 3×3×3 mesh, with the cells as VASP had relaxed them. The ions' part of κ is VASP's, with Born charges from a finite field at one k-point. The spectrum is VASP's, of independent electrons on a 3×3×3 mesh, with the empty bands raised by HSE06's shift. Tauc's line is fitted where α is 30,000 to 200,000 per cm, and no gap is given where it ends well below the cells' lowest transitions. The index is at 633 nm, from our DFT code's ε∞, with that spectrum's dispersion.", "check_against_measurements": {"summary": "Against measurements on dense films and bulk glasses of oxides and oxynitrides, this method's mean error, and its root-mean-square error in a change, were: density 1% low and 5% (45 cases); Young's modulus 18% low and 21% (29 cases); index 1% high and 3% (34 cases); dielectric constant κ 3% low and 37% (76 cases); Tauc gap 13% low and 23% (31 cases, and 1 with no value). Over amorphous materials of all sorts, they were 1% high and 2% for 50 bond lengths, and 1% high and 13% for 53 coordination numbers. No formation energy or thermal conductivity was compared. Those cases had ε∞ from VASP's finite field at one k-point, so the index and κ with our DFT code's ε∞ haven't been compared with measurements.", "properties": {"density": {"bar": "met", "least_change_taken_as_resolved": "12%"}, "Young's modulus": {"bar": "missed, with an error in a change of 21% (23% among films), against a bar of 11% and 64% for predicting no change", "least_change_taken_as_resolved": "26%"}, "refractive index": {"bar": "missed, with an error in a change of 4.1% among films, against a bar of 3.5% and 19% for predicting no change", "least_change_taken_as_resolved": "7%"}, "dielectric constant κ": {"bar": "missed, with an error in a change of 37% (45% among films), against a bar of 15% and 90% for predicting no change", "least_change_taken_as_resolved": "57%"}, "mean bond length": {"bar": "missed, with an error in a change of 2.7% among films, against a bar of 2% and 22% for predicting no change", "least_change_taken_as_resolved": "4%"}, "mean coordination number": {"bar": "missed, with an error in a change of 13% (15% among films), against a bar of 10% and 69% for predicting no change", "least_change_taken_as_resolved": "17%"}}}, "atoms_in_the_cell": {"In": 36, "Mg": 5, "O": 59}, "density_g_per_cm3": 6.578, "youngs_modulus_gpa": 112.226, "mean_coordination": 5.561, "mean_bond_length_angstrom": 2.155, "formation_energy_ev_per_atom": -1.869, "static_dielectric_constant": 15.599, "refractive_index": 2.187, "bulk_modulus_gpa": 125.653, "shear_modulus_gpa": 41.53, "electronic_dielectric_constant": 4.451, "hse06_gap_between_levels_at_gamma_ev": 2.121, "failures": [], "structure_from_the_learned_potential": {"cubic_cell_side_angstrom": 10.969, "positions_angstrom": {"In": [[4.712, 3.353, 10.028], [7.007, 6.306, 0.165], [1.846, 1.736, 8.81], [10.13, 5.254, 2.6], [7.67, 10.175, 5.611], [10.748, 7.962, 5.202], [7.76, 2.867, 0.928], [1.867, 8.326, 2.573], [10.402, 10.07, 7.72], [9.233, 2.463, 4.004], [4.547, 0.551, 0.684], [0.428, 6.893, 8.115], [2.642, 6.97, 5.8], [0.409, 3.827, 6.071], [10.627, 1.47, 1.257], [1.796, 9.215, 9.997], [9.586, 9.683, 2.977], [2.212, 3.168, 0.84], [5.618, 6.805, 5.94], [7.213, 3.988, 8.327], [3.694, 3.751, 6.404], [7.493, 7.126, 3.309], [5.604, 4.371, 3.476], [10.315, 3.818, 9.356], [1.767, 6.142, 0.054], [5.208, 9.252, 9.481], [4.367, 6.314, 9.026], [2.865, 10.159, 6.789], [9.836, 7.71, 0.017], [7.805, 7.681, 7.824], [8.032, 0.427, 9.483], [3.085, 1.946, 3.743], [6.33, 1.253, 3.918], [2.544, 5.189, 3.264], [4.794, 7.605, 1.72], [5.314, 1.265, 7.202]], "Mg": [[9.062, 1.897, 6.948], [4.214, 10.051, 4.279], [8.615, 5.368, 5.939], [7.483, 10.061, 1.267], [0.48, 0.277, 4.64]], "O": [[7.22, 1.74, 8.074], [8.381, 3.842, 10.136], [9.196, 3.875, 7.34], [5.939, 5.036, 9.794], [8.151, 7.389, 9.823], [1.665, 1.631, 2.138], [4.624, 0.665, 2.793], [9.618, 7.031, 6.797], [3.16, 1.817, 7.129], [3.57, 9.827, 10.861], [7.112, 5.749, 7.186], [7.153, 2.92, 2.972], [5.839, 2.255, 0.362], [0.927, 8.095, 0.68], [6.782, 8.277, 1.75], [3.056, 4.62, 10.334], [5.625, 7.812, 8.0], [1.372, 6.821, 4.055], [1.502, 10.671, 8.423], [0.566, 9.439, 3.694], [7.125, 8.158, 5.313], [0.938, 3.414, 8.071], [8.083, 9.808, 7.825], [4.419, 10.604, 8.143], [9.621, 3.246, 2.004], [2.979, 6.615, 1.712], [2.185, 3.675, 4.843], [8.868, 6.228, 1.31], [6.382, 10.522, 10.647], [5.134, 7.463, 10.632], [10.175, 0.743, 3.14], [9.331, 9.466, 0.966], [6.02, 5.776, 1.964], [4.908, 2.792, 4.875], [9.533, 7.505, 3.567], [10.92, 5.826, 9.9], [1.232, 8.546, 6.688], [7.062, 5.526, 4.57], [5.168, 3.306, 7.94], [10.67, 1.92, 5.593], [3.914, 8.589, 5.704], [2.422, 7.3, 9.247], [9.889, 10.0, 5.658], [7.943, 1.462, 5.356], [10.788, 8.649, 9.217], [2.528, 0.166, 4.89], [9.848, 0.938, 8.502], [8.639, 1.006, 0.478], [3.97, 5.746, 7.048], [3.699, 3.617, 2.412], [7.592, 10.463, 3.311], [1.132, 5.739, 6.573], [3.767, 9.011, 2.764], [0.532, 2.453, 10.581], [9.881, 4.511, 4.565], [3.278, 1.822, 10.432], [1.024, 4.847, 1.712], [4.23, 5.889, 4.442], [5.619, 10.962, 5.497]]}}, "structure_relaxed_by_dft": {"cubic_cell_side_angstrom": 10.949, "positions_angstrom": {"In": [[4.701, 3.334, 10.01], [6.998, 6.272, 0.156], [1.832, 1.729, 8.792], [10.112, 5.247, 2.594], [7.654, 10.154, 5.61], [10.736, 7.932, 5.191], [7.741, 2.874, 0.929], [1.868, 8.319, 2.565], [10.389, 10.054, 7.699], [9.211, 2.46, 4.001], [4.536, 0.54, 0.688], [0.433, 6.882, 8.102], [2.637, 6.963, 5.789], [0.403, 3.815, 6.063], [10.592, 1.459, 1.256], [1.784, 9.204, 9.978], [9.569, 9.665, 2.99], [2.197, 3.153, 0.833], [5.602, 6.794, 5.934], [7.202, 3.982, 8.313], [3.667, 3.732, 6.396], [7.486, 7.116, 3.303], [5.594, 4.365, 3.474], [10.304, 3.815, 9.34], [1.766, 6.136, 0.05], [5.192, 9.223, 9.468], [4.352, 6.283, 9.01], [2.873, 10.157, 6.773], [9.811, 7.702, 0.018], [7.787, 7.67, 7.808], [8.022, 0.419, 9.471], [3.076, 1.937, 3.728], [6.316, 1.257, 3.918], [2.537, 5.177, 3.252], [4.788, 7.582, 1.714], [5.316, 1.264, 7.188]], "Mg": [[9.046, 1.893, 6.943], [4.212, 10.031, 4.262], [8.602, 5.358, 5.927], [7.469, 10.052, 1.269], [0.484, 0.279, 4.632]], "O": [[7.216, 1.745, 8.071], [8.371, 3.849, 10.122], [9.192, 3.87, 7.328], [5.931, 5.014, 9.775], [8.116, 7.402, 9.81], [1.655, 1.607, 2.13], [4.62, 0.666, 2.793], [9.597, 7.025, 6.793], [3.148, 1.792, 7.11], [3.554, 9.81, 10.837], [7.099, 5.733, 7.172], [7.143, 2.918, 2.973], [5.83, 2.242, 0.365], [0.922, 8.084, 0.68], [6.766, 8.273, 1.758], [3.056, 4.62, 10.303], [5.608, 7.789, 7.975], [1.372, 6.808, 4.038], [1.501, 10.649, 8.401], [0.573, 9.424, 3.692], [7.118, 8.139, 5.3], [0.968, 3.435, 8.061], [8.069, 9.801, 7.816], [4.429, 10.579, 8.127], [9.606, 3.244, 1.996], [2.974, 6.6, 1.707], [2.171, 3.663, 4.823], [8.844, 6.217, 1.3], [6.367, 10.498, 10.627], [5.123, 7.437, 10.61], [10.146, 0.745, 3.144], [9.326, 9.464, 0.972], [6.009, 5.751, 1.953], [4.901, 2.791, 4.868], [9.53, 7.468, 3.551], [10.89, 5.823, 9.888], [1.231, 8.541, 6.675], [7.055, 5.511, 4.56], [5.15, 3.303, 7.92], [10.65, 1.903, 5.601], [3.915, 8.577, 5.686], [2.413, 7.295, 9.216], [9.863, 9.968, 5.637], [7.92, 1.459, 5.362], [10.756, 8.639, 9.202], [2.523, 0.165, 4.873], [9.846, 0.943, 8.493], [8.613, 1.007, 0.479], [3.944, 5.726, 7.033], [3.692, 3.603, 2.395], [7.574, 10.446, 3.315], [1.107, 5.741, 6.537], [3.768, 9.013, 2.735], [0.524, 2.436, 10.555], [9.861, 4.501, 4.559], [3.268, 1.811, 10.413], [1.022, 4.831, 1.698], [4.227, 5.881, 4.422], [5.605, 10.937, 5.491]]}}, "run_times": ["r²SCAN response to a field in our DFT code, 4 runs (100 atoms): 27 to 31 s each on one H100."]}